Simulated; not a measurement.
{"formula": "Cs2VI2Br4", "space_group": "I4/mmm", "property": "band gap", "method": {"name": "HSE06, without phonons or spin–orbit coupling", "program": "dft", "known_error": "In our tests on 44 magnetic insulators of 3d metals, HSE06 missed the measured gap, mostly an edge of absorption, by 0.7 eV on average, and was usually too wide."}, "notes": ["The least direct gap is taken within one spin.", "Spin–orbit coupling, which is left out, may narrow this gap.", "In our tests on 207 iodides, it took 0.2 eV off the gap in the median, and up to 0.5.", "HSE06 can hold up moments and open a false gap in a compound that is really a metal, as many with one d electron or a mixed valence are.", "HSE06 with spin–orbit coupling isn't set up here for magnets.", "Coordinates of k are in the reciprocal axes of the conventional cell.", "The remaining notes are on the crystal's structure and ground state.", "The ground state's two gaps alone don't show whether spin–orbit coupling has inverted the bands.", "r²SCAN+U+rVV10 can choose the wrong magnetic order, or give one to a crystal that really has none.", "A U can give moments to a compound with one d electron that really has none, as it does the metal SrVO₃, and VO₂, whose ions really pair."], "caution": "The crystal's structure or ground state is in some doubt; see the notes after the results.", "structure": {"cell": {"a": 7.772, "c": 10.653}, "sites": [["Cs", "4d", 0, 0.5, 0.25], ["V", "2a", 0, 0, 0], ["I", "4e", 0, 0, 0.2587], ["Br", "8h", 0.2257, 0.2257, 0]], "relaxed_in": "r²SCAN+U+rVV10 (U = 1 eV on V)", "starting_structure": "a calculated one from the Alexandria database"}, "values": {"band_gap_eV": 1.11, "gap_type": "between opposite spins", "valence_top_at": "Γ", "conduction_bottom_at": "zone-boundary point k = (0, 0, 1)", "least_direct_gap_eV": 1.24, "least_direct_gap_at": "Γ", "band_gap_with_spin_orbit_eV": null, "sizes_of_the_largest_moments_within_atomic_spheres_μB": {"V": 1.07}}, "ground_state": {"method": "r²SCAN+U+rVV10", "program": "dft", "energy_above_hull_meV_per_atom": 80, "band_gap_eV": 0.29, "band_gap_with_spin_orbit_eV": 0.1, "magnetic_order": "ferromagnetic", "kind_of_order_is_decided_in_this_method": false}, "notes_on_the_results": {"notes": ["The valence top is in the minority spin, and the conduction bottom in the other.", "The remaining notes are on the crystal's structure and ground state.", "The magnetic order is undecided, since the lowest states are too close to rank with confidence. The spins lie 7.7 Å or more apart and hardly couple, so they would be paramagnetic at all but the lowest temperatures.", "The gap depends on the order: in r²SCAN+U+rVV10 and on the same k-points, another state, with opposed spins and no net moment, has a gap that is 0.13 eV wider."]}, "run_times": {"this_property": ["HSE06 single point with band energies, 2 runs (9 atoms, 3×3×3 k-mesh, spin-polarised): 36 s (bands at 5 k-points) and 46 s (bands at 4 k-points) on 16 vCPUs (Intel Xeon)."]}}